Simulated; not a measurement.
{"formula": "YNbGe", "space_group": "P4/nmm", "property": "optical response and colour of a metal", "method": {"name": "r²SCAN", "program": "dft", "known_error": "In our tests on 21 metals, its reflectance near 633 nm missed the measured one by 4 percentage points in the median, but by 19 to 28 in copper, TiN and AuAl₂, and in an earlier test by 38 in VN."}, "notes": ["The spectrum is that of independent particles, without local fields or spin–orbit coupling. The free electrons' damping isn't calculated, but taken as 0.1 eV. The transitions between bands are smeared by 0.1 eV, and their lifetimes, which would smooth peaks and dips, are left out.", "A reflectance is a flat surface's at normal incidence, and the colour is that of its mirror reflection in daylight. They and ε are means over polarisations. The film is free-standing and has that mean ε, and the sunlight is AM1.5G. The sphere is far smaller than the wavelength, and a value for a range is a mean over photon energy.", "These are the figures of the magnetic order that is given, and can change much with that order. The plasma energy and colour can be far off if the moments are false.", "The lowest plasmon is taken as the first energy at which ε₁ rises through zero with an ε₂ under 2, or under 5 if that zero is sharp. The strongest peak of energy loss can lie far higher. Over 8 eV ε₁ often grazes zero, so the plasmon can be many eV wide, and another zero could have counted. Its energy hasn't been tested against measurement.", "The remaining notes are on the crystal's structure and ground state.", "r²SCAN can give a metal moments that are too large, or that the real one lacks, and can choose the wrong order."], "values": {"unscreened_plasma_energy_of_free_electrons_eV": 3.63, "least_unscreened_plasma_energy_over_polarisations_eV": 2.23, "polarisation_of_plasmon_and_onset": "across c", "lowest_plasmon_eV": 16.44, "interband_onset_eV": null, "reflectance_percent": {"450 nm": 55, "550 nm": 48, "633 nm": 48, "650 nm": 49}, "permittivity_at_633_nm": {"ε1": 7.4, "ε2": 19}, "interband_ε2": {"0.5 eV": 21, "0.75 eV": 14, "1 eV": 14, "1.25 eV": 16, "1.5 eV": 19, "2 eV": 18, "3 eV": 18, "5 eV": 8.2}, "colour_CIELAB": {"L*": 75, "a*": 0, "b*": -5, "C*": 5}, "sunlight_absorbed_by_an_opaque_piece_percent": 50, "daylight_through_a_10_nm_film_percent": 23, "width_of_hyperbolic_range_eV": 0.0, "absorption_of_a_small_sphere_in_water_um2_per_um3": {"400 to 700 nm": 11, "700 to 1350 nm": 4.8}, "mean_interband_ε2_from_800_to_2500_nm": 16}, "structure": {"origin_choice": 2, "cell": {"a": 4.015, "c": 7.903}, "sites": [["Y", "2c", 0.25, 0.25, 0.353], ["Nb", "2a", 0.75, 0.25, 0], ["Ge", "2c", 0.25, 0.25, 0.758]], "relaxed_in": "r²SCAN", "starting_structure": "a calculated one from the Open Quantum Materials Database"}, "ground_state": {"method": "r²SCAN", "program": "dft", "energy_above_hull_meV_per_atom": 0, "magnetic_order": "ferromagnetic"}, "notes_on_the_results": {"notes": ["The free electrons' plasma energy is 3.63 eV (4.2 across c and 2.2 along c). The plasmon is given for light polarised across c, where the crystal conducts best. That polarisation's ε₁ first rises through zero at 0.89 eV, but with an ε₂ of 18 that is too damped to count as a plasmon. The lowest zero that is sharp, or has little loss, is the plasmon at 16.44 eV.", "Up to 8 eV, the mean ε₂ of the transitions between bands has local peaks of 22 at 1.7 eV, 23 at 2.6 eV and 9.6 at 7.0 eV. For light polarised across c, the ε₂ of the transitions between bands is already over 1 at 0.3 eV, the lowest energy that is looked at, so no onset is given. A clear window, in which it stays under 1 just above the plasmon, is looked for only where the plasmon lies under 5 eV.", "At 633 nm, depending on the polarisation, it reflects 46% across c and 50% along c, a contrast of 4 points.", "The absorption of a small sphere of it in water has no strong, clear peak between 0.5 and 5 eV, but rises to 54 μm² per μm³ by 5 eV. The sphere's plasmon needs ε₁ near −3.5 and a small ε₂.", "From 3.36 eV to 6.47 eV, ε₁ is negative for one polarisation and positive for another, and that is the widest of several such stretches. But to count as hyperbolic it has to be larger in size than ε₂ in both, and no such range is 0.05 eV wide. Within that stretch it comes nearest at 5.41 eV, where ε is −1.6 + 7.8i across c and 1.2 + 6.3i along c."]}, "run_times": {"this_property": ["r²SCAN single point with independent-particle optics (6 atoms, 648 k-points, 57 empty bands, spin-polarised): 18 min on 4 vCPUs (AMD EPYC)."]}}